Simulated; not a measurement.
{"step": "SiH4* + Cl* → SiH3* + HCl*", "face": "ZrSi₂(021)", "about": "Part of a network of reactions for the thermal atomic layer deposition of ZrSi2 on itself. The slab was cut from the crystal at rev-vdW-DF2's lattice (a = 3.698, b = 14.789, c = 3.674 Å), and is 8.9 Å thick, with its lowest 56% of atoms held and Si outermost. In rev-vdW-DF2 it had the lowest surface energy, by only 2.8%, of 36 endings of 9 low-index faces that aren't polar, each in its smallest cell, at chemical potentials midway between those of the film's equilibria with its two neighbouring solids. In rev-vdW-DF2's tests of this slab with Cl, CO and an adatom, a finer k-mesh than the energies' moved an energy of adsorption by up to 0.02 eV (1.3%), a wider cell (where the site was the same) by 0.03 eV (2.3%), and more held layers by 0.10 eV (7.1%), where the percentages are of those energies' mean size. By rev-vdW-DF2's static energies this ending would take up more Si even at the film's Si-poor limit, so a lone fragment here binds to a face that would probably be partly covered.", "method": "Plane-wave PAW DFT in our DFT code. rev-vdW-DF2 made the structures and vibrations, from starts that learned potentials proposed, and r²SCAN+rVV10, optB88-vdW and RPBE are single points on those structures. optB88-vdW is close kin to rev-vdW-DF2, so their agreement shows little, and RPBE has no dispersion, so it binds large fragments too weakly. A star marks what is adsorbed. Each fragment is alone in its cell on a clean face, where a film that grows is crowded and rough. Energies are electronic, with no zero-point energy unless they say so. The slab is Zr18Si36, with its lowest 30 atoms held, in a cell of 0.92 nm² by 25 Å, with a dipole correction. Its k-mesh is 2×2 shifted for structures and 3×3 for energies, which are extrapolated from a Gaussian smearing of 0.2 eV. Each energy had a search for lower electronic states. rev-vdW-DF2's also tested for a magnet, and the other methods have spin only where it found one. Wavenumbers are with the slab held still, so by the reduced mass the stretch of a bond to one of its atoms is too low, by up to about half where that atom is much the lighter. Reactants and products are each at their lowest found, and apart, from runs that aren't among those timed here. For a metal complex that any cycle doses, a whole silane, H2, O2, O3 and N2O, that is only among the forms in which it lands from the gas. Atoms count as bonded within 1.22 times the sum of their covalent radii plus 0.1 Å, and hollows of different stacking aren't told apart.", "search": "The learned potential PET-MAD began 36 scans and 80 guesses with the bonds half made, and refined the lowest. Another learned potential climbed from 32 copies of the lowest tops. DFT tried 1 of the lowest paths, and a lower one may exist. Moves between sites and conformers are taken to be faster than the step. One calculator jumped between all these structures, which is the likely cause of any warning on its trajectory's energy.", "known_errors": ["Against 15 barriers of small molecules on Ru, Rh, Ir and NiAl, derived from measurements (three are those of functionals that match molecular beams, one of them RPBE), the mean absolute error was 0.41 eV (46% of the mean size) in rev-vdW-DF2, 0.50 (55%) in r²SCAN+rVV10, 0.35 (39%) in optB88-vdW and 0.16 (18%) in RPBE. On average rev-vdW-DF2 put the 7 from the gas 0.56 eV (77%) too low, the 5 splittings on the surface 0.29 eV (31%) too low and the 3 recombinations 0.28 eV (22%) too high. In rev-vdW-DF2, 29 differences between them of over 0.2 eV (0.87 on average) were 58% off, and 86% had the right sign. So rev-vdW-DF2 missed our pass mark (0.2 eV and 25%, with differences under 50% off and 85% right in sign). RPBE met it. Trends between faces are barely tested. No measured case had a halogen, a precursor or a large ligand, or was on Mo or a silicide.", "A random 162 steps were searched again on PET-MAD alone, about three times as hard and from another seed. In rev-vdW-DF2 its top was over 0.1 eV lower (about 14% of a typical barrier) in 24, and that much higher in 11. Only 10 of the lower ones were converged saddles that lead to the products, and those were at most 0.5 eV lower.", "As a test of the program alone, VASP made r²SCAN+rVV10 single points on the same structures for 1099 steps of smaller fragments without spin. Its barriers differed from our DFT code's by a mean 0.004 eV (0.6% of their mean size), and by at most 0.03."], "outcome": "On the lowest proposed path DFT couldn't converge this step's saddle, so the barrier is only an estimate, which may be too high or too low. The top is no stationary point: DFT relaxed it with its reacting coordinates held where PET-MAD's path was highest, and with springs on any other bond within the adsorbate that was about to part. ", "reaction_energy_eV": {"rev-vdW-DF2": 0.65, "r²SCAN+rVV10": 0.65, "optB88-vdW": 0.72, "RPBE": 0.62, "range": "0.10 eV, 15% of their mean size (0.07 eV without RPBE)", "signs": "agree"}, "in_rev-vdW-DF2": {"apart": {"SiH4*": "Si to 1 Zr; H to 1 Zr", "Cl*": "Cl to 1 Si and 1 Zr", "HCl*": "Cl to 1 Zr", "SiH3*": "Si to 1 Si and 1 Zr; H to 1 Zr"}, "at_the_top": {"bonds_to_the_slab_Å": {"Si1–Si(s)": [2.32], "Si1–Zr(s)": [3.02], "H3–Si(s)": [1.7], "H4–Zr(s)": [2.12], "Cl6–Si(s)": [2.29], "Cl6–Zr(s)": [2.77]}, "own_bonds_Å": {"Si1–H2": 1.5, "Si1–H4": 1.56, "Si1–H5": 1.49, "H3–Cl6": 1.66}, "bader_charge_e": -0.95, "bader_charges_e": {"Si1": 1.8, "H2": -0.64, "H3": -0.24, "H4": -0.66, "H5": -0.64, "Cl6": -0.58}, "work_function_eV": {"clean": 4.95, "with_it": 4.63}, "d_band_centre_of_the_bonded_atoms_when_clean_eV": 1.3, "largest_move_of_a_slab_atom_Å": 0.51, "wavenumbers_cm-1": "599i 152i 74 100 151 188 297 374 432 474 569 743 880 1094 1165 1723 2111 2142", "structure_Å": "Si1 0.00 0.00 1.63; H2 1.09 0.32 2.60; H3 -3.74 -1.70 0.38; H4 -0.20 1.34 0.84; H5 -1.31 -0.18 2.32; Cl6 -5.23 -1.69 1.11; Zr(s) 0.16 1.00 -1.22; Si(s) 0.65 -1.64 0.11; Si(s) -4.49 -2.61 -0.85; Zr(s) -6.79 -1.01 -1.08"}}, "notes": ["SiH4* is taken as it lands from the gas, with no full bond from its Si to the slab. A form with one may be much lower, and may be the one in which it lands on another face."], "run_times": ["a search for a fragment's poses with the learned potential PET-MAD (59 atoms): 126 s on 16 vCPUs (Intel Xeon).", "a search for a step's saddles with the learned potential PET-MAD (60 atoms): 3,163 s on 16 vCPUs (Intel Xeon).", "rev-vdW-DF2 search for a saddle and its ends in our DFT code, with the learned potential PET-MAD choosing the steps (60 atoms): 589 s on 16 vCPUs (AMD EPYC).", "rev-vdW-DF2 relaxation of a slab in our DFT code (54 atoms): 18 s on 16 vCPUs (AMD EPYC).", "rev-vdW-DF2 single point on a slab in our DFT code, with a search for lower electronic states, 3 runs (54 to 60 atoms): 11 to 127 s each on 16 vCPUs (AMD EPYC).", "r²SCAN+rVV10 single point on a slab in our DFT code, with a search for lower electronic states, 2 runs (54 to 60 atoms): 72 to 105 s each on 16 vCPUs (Intel Xeon).", "optB88-vdW single point on a slab in our DFT code, with a search for lower electronic states, 2 runs (54 to 60 atoms): 23 to 50 s each on 16 vCPUs (AMD EPYC, Intel Xeon).", "RPBE single point on a slab in our DFT code, with a search for lower electronic states, 2 runs (54 to 60 atoms): 16 to 30 s each on 16 vCPUs (AMD EPYC).", "searches for saddles and their ends with a learned potential, and not DFT (60 atoms): 23 s on one shared H100.", "rev-vdW-DF2 force constants of an adsorbate by finite differences in our DFT code (60 atoms): 342 s on 16 vCPUs (AMD EPYC)."]}